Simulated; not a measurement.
{"formula": "Ni2As2O7", "space_group": "C2/m", "property": "vacancy", "of": {"defect": "Ni vacancy", "charge": 0}, "method": {"name": "r²SCAN+U (U = 2.4 eV on Ni) supercell, relaxed in a fixed cell", "program": "dft", "known_error": ""}, "notes": ["It is in an antiferromagnetic supercell of 88 atoms that repeats every 10.3 Å.", "With a U, the energy of elemental Ni has a shift that is fitted to measured formation enthalpies.", "In the compound the chemical potential of Ni is at most its element's, and wherever it is lower, the vacancy costs less by as much.", "Only the neutral defect was calculated, though in a crystal with a gap a charged one may cost less.", "The remaining notes are on the crystal's structure and ground state.", "A real form can lie above another if it is made at high pressure or temperature. DFT can also misrank two forms, as r²SCAN puts rutile above anatase, and hcp Co above bcc.", "In our tests on oxides of divalent Mn or Ni, the gap in r²SCAN with a U was mostly too narrow, by up to 1.8 eV.", "r²SCAN+U can choose the wrong magnetic order, or give one to a crystal that really has none."], "caution": "Some of these results are doubtful; see the notes after them.", "structure": {"cell": {"a": 6.466, "b": 8.506, "c": 4.752, "beta": 101.93}, "sites": [["Ni", "4g", 0, 0.3123, 0], ["As", "4i", 0.2381, 0, 0.4014], ["O", "2c", 0, 0, 0.5], ["O", "4i", 0.402, 0, 0.7286], ["O", "8j", 0.2385, 0.1668, 0.2131]], "relaxed_in": "r²SCAN+U (U = 2.4 eV on Ni)", "starting_structure": "a calculated one from the Materials Project"}, "values": {"formation_energy_with_its_atom_put_in_its_element_eV": 5.47, "element_as": "Ni's fitted energy", "change_of_net_moment_muB": 0.0}, "ground_state": {"method": "r²SCAN+U", "program": "dft", "energy_above_hull_meV_per_atom": 34, "magnetic_order": "antiferromagnetic"}, "notes_on_the_results": {"notes": ["Another defect let the crystal relax to a form that is 3 meV per atom lower, so the crystal is unstable at 0 K.", "Relaxing moves the nearest atoms: 6 O by between 0.02 Å inwards and 0.56 Å outwards. The distances that shorten by 0.4 Å or more, to under 3.6 Å, are 2 Ni–O from 3.56 to 3.03 Å, 2 Ni–O from 3.56 to 3.15 Å, 2 Ni–O from 3.93 to 3.49 Å, 4 O–O from 3.48 to 2.93 Å, 2 O–O from 3.43 to 3.01 Å and 2 O–O from 3.70 to 3.13 Å.", "The crystal's gap in r²SCAN+U is 3.52 eV, and the vacancy leaves 2.0 empty states in it, about 0.7 eV above the valence band, and 2.0 empty states in it, about 2.9 eV above the valence band. Further empty levels lie down to about 0.2 eV under the conduction band, and its filled levels lie up to about 0.2 eV above the valence band.", "If Ni's charge in the crystal is +2, as was assumed, its vacancy leaves two holes. A U can hold them on single atoms, so relaxations were started with them on chosen atoms, and with none chosen. In the lowest, they go partly to 2 Ni at 3.4 Å from the empty site. The moment within those atoms' spheres is 1.2 μB, against 1.7 in the crystal. Of the three starts, two ended in that state. The start with none chosen ended with them partly on 2 Ni at 3.4 Å, 0.23 eV higher, and with a net moment of 4.0 μB in the cell against the lowest's 0.0. No start put a lone hole on a single anion. Other placements may be lower.", "The vacancy is set against the supercell relaxed without it, which lies 0.17 eV under the undistorted crystal. One Ni lies 6.7 Å away, about as far as the supercell reaches, yet its bond to one O, which is 5.9 Å from the defect, goes from 2.20 to 2.35 Å. So the distortion may be that of the defect and its copies together, and a lone one's may differ. A learned potential (PET-OMat) finds the crystal itself ready to distort, as DFT does, so DFT started from the undistorted crystal. There was no general search for other minima, and one may be lower. Two further starting structures for DFT had a new bond between two of the vacancy's anions. Those gave no clearly lower form.", "The remaining notes are on the crystal's structure and ground state.", "Another structure of this formula, a measured one (COD 2104873) in space group P1, lies 9 meV per atom below the crystal."]}, "run_times": {"this_property": ["The learned potential PET-OMat, relaxations of a supercell with a vacancy (87 atoms, 1 defect position): 3.8 min on 16 vCPUs (AMD EPYC).", "r²SCAN+U relaxation in a fixed cell, 10 runs (9 k-points, spin-polarised): from 2.6 min (87 atoms, 12 steps) to 10 min (87 atoms, 20 steps) on 16 vCPUs, summing to 52 min.", "r²SCAN+U single point (22 atoms, 36 k-points, spin-polarised): 24 s on 4 vCPUs (Intel Xeon).", "r²SCAN+U single point, 3 runs (spin-polarised): from 22 s (22 atoms, 108 k-points) to 2.7 min (88 atoms, 3×3×3 k-mesh) on 16 vCPUs, summing to 4.6 min.", "Together these used 16 vCPU-hours.", "Its runs, timed or not, include those on the perfect crystal, but not any shared ones behind its element's energy."]}}